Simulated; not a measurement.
{"formula": "CrCuAl2", "space_group": "P4/mmm", "property": "magnetic ground state among collinear orders", "method": {"name": "r²SCAN", "program": "dft", "known_error": "On metals of V to Ni other than oxides and halides in our tests, it told rightly whether a magnet has a net moment or is an antiferromagnet in 82 of 96, made strong magnets' net moments 14% too large on average, and gave moments to 13 of 22 that have no magnetic order. Its competing phases and elements may have used any of our builds. Put on one zero, their energies agreed within 0.13 meV per atom in nine of ten, but about one magnetic run in fifty ended in another state."}, "notes": ["The moments are spins alone, and a site's is that within a sphere whose radius is about 0.4 of its atom's shortest bond.", "r²SCAN puts the magnetic metals Cr, Fe and Co too low in energy beside many of their compounds, so one that has been made can seem unstable, most of all where that element is among its competing phases.", "Plain r²SCAN's moments in the antiferromagnetic metals that we tested were about right where the measured ones are large, but 1 to 2 μB too high where those are about 2 μB or less. Plain r²SCAN also gives moments, small or large, to many metals that have no magnetic order."], "caution": "Some of these results are doubtful; see the notes after them.", "values": {"magnetic_order": "antiferromagnetic", "kind_of_order_is_decided_in_this_method": true, "net_moment_μB_per_formula_unit": 0.0, "site_moments_μB": {"Cr": [2.79, -2.79]}, "list_of_orders": [{"order": "the ground state's order (spins opposed in all of the Cr–Cr pairs at 3.30 Å and none at 4.06 Å)", "energy_meV_per_magnetic_atom": -50}, {"order": "spins opposed in half of the Cr–Cr pairs at 3.30 Å and none at 4.06 Å", "energy_meV_per_magnetic_atom": -9.7}, {"order": "parallel spins", "energy_meV_per_magnetic_atom": 0}, {"order": "spins opposed in all of the Cr–Cr pairs at 3.30 Å and half at 4.06 Å", "energy_meV_per_magnetic_atom": 109}]}, "structure": {"cell": {"a": 4.058, "c": 3.295}, "sites": [["Cr", "1a", 0, 0, 0], ["Cu", "1c", 0.5, 0.5, 0], ["Al", "2e", 0, 0.5, 0.5]], "relaxed_in": "r²SCAN", "starting_structure": "a calculated one from the Alexandria database"}, "ground_state": {"method": "r²SCAN", "program": "dft", "energy_above_hull_meV_per_atom": 55}, "notes_on_the_results": {"notes": ["By their coarse meshes of k-points, the list's energies can be several meV off.", "The crystal's relaxation moved far from the starting structure.", "The crystal's relaxation began in space group Cmmm with 4 atoms in the primitive cell, and ended within 0.03 Å of the higher symmetry of space group P4/mmm.", "Spins are opposed in all of the Cr–Cr pairs at 3.30 Å and in none at 4.06 Å. The spins form alternating (001) layers, 3.3 Å apart.", "This is the lowest state found from 20 collinear starts. The list's distances and energies, per Cr, are from rougher runs with fewer k-points, on one structure close to the final one. With the two compared states relaxed and with the full k-points, this state lies 44 meV per Cr below parallel spins. The list leaves out further states, from +113 up."]}}